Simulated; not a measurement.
{"formula": "SrHgRuO5", "space_group": "P6_3/m", "property": "refractive index and optical absorption", "method": {"name": "r²SCAN by independent particles, moved to HSE06's gap, without excitons, local fields, phonons or spin–orbit coupling", "program": "dft", "known_error": "We have no test on magnets, and in our tests on 54 other crystals with direct gaps over 1.2 eV, it missed the refractive index measured below the gap by 3% on average."}, "notes": ["Spin–orbit coupling, which is left out, may change the gap and this spectrum.", "The onsets share the error of HSE06's gap. In our one test on a magnet of a 4d or 5d metal HSE06's gap was about 2 eV wider than the measured one, and in 44 magnetic insulators of 3d metals it missed by 0.7 eV on average.", "The remaining notes are on the crystal's structure and ground state.", "The magnetic orders were compared without spin–orbit coupling, which is strong on Ru, and can change which is lowest.", "r²SCAN can choose the wrong magnetic order, or give one to a crystal that really has none."], "caution": "Some of these results are doubtful; see the notes after them.", "values": {"refractive_index_at_long_wavelengths": 2.24, "electronic_permittivity": 5.02, "refractive_index_at_589_nm": 2.39, "refractive_index_at_589_nm_by_polarisation": {"across c": 2.43, "along c": 2.32}, "birefringence_at_long_wavelengths": 0.069, "birefringence_at_589_nm": 0.142, "abbe_number": null, "onset_of_direct_absorption_at_1_per_μm_eV": 2.51, "onset_above_band_gap_eV": 0.08, "onset_of_direct_absorption_at_10_per_μm_eV": 2.75, "direct_absorption_at_589_nm_per_μm": 0, "efficiency_of_an_ideal_solar_cell_0.5_μm_thick_by_direct_absorption_percent": 11.8}, "structure": {"cell": {"a": 10.044, "c": 8.001}, "sites": [["Sr", "2b", 0, 0, 0], ["Sr", "4f", "1/3", "2/3", 0.0159], ["Hg", "6h", 0.3237, 0.0121, 0.25], ["Ru", "6h", 0.0188, 0.666, 0.25], ["O", "6h", 0.1268, 0.5442, 0.25], ["O", "6h", 0.2009, 0.1241, 0.25], ["O", "6h", 0.506, 0.3439, 0.25], ["O", "12i", 0.1151, 0.751, 0.0619]], "relaxed_in": "r²SCAN", "starting_structure": "a calculated one from the Materials Cloud three-dimensional crystals database, as copied in the data set Massive Atomic Diversity"}, "ground_state": {"method": "r²SCAN", "program": "dft", "energy_above_hull_meV_per_atom": 0, "magnetic_order": "antiferromagnetic"}, "notes_on_the_results": {"notes": ["Every transition is moved up by 1.36 eV, which makes the least direct gap 2.43 eV, as in HSE06. That is also its band gap.", "The transition across r²SCAN's least direct gap is forbidden or nearly so: its Kane energy 2|p|²/m is under 0.01 eV. The first transition at that point whose mean Kane energy is 1 eV or more lies 2.37 eV higher.", "Some polarisation reaches 1 per μm at 2.47 eV, and at 2.63 eV all of them do, a spread of 0.15 eV. By axis, it is first reached at 2.50 eV across c and 2.52 eV along c. In between, the strongest absorption falls back to 2.0 per μm, at 2.63 eV.", "Up to 9 eV, the mean ε₂, smoothed by 0.1 eV, has peaks of 1.9 at 2.8 eV and 8.0 at 7.2 eV.", "The mean index rises by 0.2218 from 656 to 486 nm, for an Abbe number of 6.3, which doesn't count, since the crystal absorbs at or near those wavelengths.", "Sunlight (AM1.5G) offers 7.1 mA/cm² above the band gap of 2.43 eV, of which a film 500 nm thick on a mirror, with no reflection at its front, absorbs 6.0. With only the radiative loss of a perfect absorber with that gap, a film's efficiency would be 11.8%. That is as uncertain as the absorption near the edge.", "The shift exceeds the gap that it corrects, so the strength of the absorption near the edge is uncertain. Where that absorption is strong, the index is uncertain too, even at long wavelengths. In a magnet one shift for all transitions is crude, and those within an ion's own shell, which colour many such crystals, are missing. Its magnetic order, with its orbitals, has less symmetry than the given structure, and so adds to any difference between polarisations. Domains, or warmth, would average that part out. If p, d or f levels of Hg form a band edge, spin–orbit coupling mixes them, which can brighten a weak or forbidden transition, though not one that parity forbids, and can shrink the spread between polarisations.", "The order of its spins splits polarisations that the given structure makes alike, so the spread of the onsets is unsure, and the birefringence may owe something to that order.", "The remaining notes are on the crystal's structure and ground state.", "Without a U, the gap in r²SCAN of a compound with moments on an open d shell can be several times too narrow."]}, "run_times": {"this_property": ["HSE06 single point with band energies (96 atoms, 4 k-points, bands at 2 k-points, spin-polarised): 4.0 min on 32 vCPUs (AMD EPYC).", "r²SCAN single point with independent-particle optics (96 atoms, 40 k-points, 869 bands, k·p interpolation between the k-points, spin-polarised): 13 min on 16 vCPUs (AMD EPYC).", "r²SCAN single point with independent-particle optics (96 atoms, 40 k-points, 1 k-point for the optics, 242 empty bands, spin-polarised): 28 min on 16 vCPUs (AMD EPYC).", "Together these used 13 vCPU-hours."]}}